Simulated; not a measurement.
{"formula": "MgIrSb", "space_group": "F-43m", "property": "Mössbauer parameters", "of": {"nucleus": "193Ir"}, "method": {"name": "r²SCAN", "program": "dft", "known_error": "In our tests its isomer shifts missed 7 measured ones by 0.12 mm/s on average, of a range of 2.5, but none was in an alloy."}, "notes": ["The parameters are for atoms at rest. They are calculated with harder PAW data than usual. Velocities are for the γ ray of 73 keV.", "The isomer shift is against Ir metal, from the density at the nucleus by a straight line that is fitted to the measured shifts of 7 sites. So few sites make the known error itself unsure, and five of them are complex ions, which we calculated in salts of our own choice.", "The values leave out spin–orbit coupling."], "caution": "The crystal's structure or ground state is in some doubt; see the notes after the results.", "structure": {"cell": {"a": 6.217}, "sites": [["Mg", "4a", 0, 0, 0], ["Ir", "4c", 0.25, 0.25, 0.25], ["Sb", "4b", 0.5, 0.5, 0.5]], "relaxed_in": "r²SCAN", "starting_structure": "a calculated one, made by putting other elements into a structure from the Materials Project or the Crystallography Open Database and relaxing it with the learned potential PET-OMat"}, "values": {"sites": {"Ir": {"isomer_shift_mm_per_s": 0.2, "quadrupole_splitting_mm_per_s": 0}}}, "ground_state": {"method": "r²SCAN", "program": "dft", "energy_above_hull_meV_per_atom": 12, "magnetic_order": "none"}, "notes_on_the_results": {"notes": ["By Löwdin's projections, Ir's d orbitals hold 8.52 electrons. These counts move charge from anions to cations, so they compare only between sites with like neighbours, and to about 0.03 electron.", "The remaining notes are on the crystal's structure and ground state.", "The crystal lies 12 meV per atom above another structure of this formula, one from our own calculations in space group Fm-3m."]}, "run_times": {"this_property": ["r²SCAN single point with electric field gradients, 2 runs (3 atoms, 800 eV cutoff): 29 s (19×19×19 k-mesh) and 58 s (26×26×26 k-mesh) on 4 vCPUs (AMD EPYC).", "r²SCAN single point (3 atoms, 15×15×15 k-mesh): 9 s on 4 vCPUs (AMD EPYC).", "Together these used 6.4 vCPU-minutes."]}}